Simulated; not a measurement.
{"formula": "MgHg2CdTe4", "space_group": "I-42m", "property": "surface energy and band edges", "of": {"face": "(1 1 0)", "terminations": ["Hg2Te2, with MgCdTe2 at 2.30 Å beneath it as cut", "MgCdTe2, with Hg2Te2 at 2.30 Å beneath it as cut"]}, "method": {"name": "r²SCAN+rVV10 on a slab, with HSE06 for the band edges that are marked so", "program": "dft", "known_error": "In our tests on ten faces, ionisation energies were on average 0.4 eV off in HSE06 and 0.8 in r²SCAN, and up to 1.1 and 1.7 too low (MgO), and seven faces' affinities 0.3 and 0.4 eV off on average, and up to 0.9 and 1.2; the surface energy is untested."}, "notes": ["The cut breaks 3.4 Hg–Te (2.83 Å), 1.7 Cd–Te (2.82 Å) and 1.7 Mg–Te (2.78 Å) bonds per nm², for the two new faces together.", "The slab's two sides differ, so its energy and stress are their means, and any pair of numbers is in the order of the terminations.", "The slab is bare and stoichiometric. A learned potential (PET-OMat) chose its cut and starting positions, from which r²SCAN+rVV10 relaxed it, with its middle held. A reconstruction may have been missed.", "The remaining notes are on the crystal's structure and ground state.", "The ground state's two gaps alone don't show whether spin–orbit coupling has inverted the bands.", "Without spin–orbit coupling, a narrow gap in r²SCAN+rVV10 of a compound of Sb, Te, Hg or Tl can be too wide as well as too narrow.", "With spin–orbit coupling a gap in r²SCAN+rVV10 is usually too narrow, unless the bands are inverted, so it needn't be nearer the real one than the gap without."], "caution": "Some of these results are doubtful; see the notes after them.", "structure": {"cell": {"a": 6.513, "c": 12.954}, "sites": [["Mg", "2a", 0, 0, 0], ["Hg", "4d", 0, 0.5, 0.25], ["Cd", "2b", 0, 0, 0.5], ["Te", "8i", 0.2475, 0.2475, 0.1231]], "relaxed_in": "r²SCAN+rVV10", "starting_structure": "a calculated one from the Alexandria database", "slab": {"atoms": 40, "thickness_A": 23.0, "surface_cell": {"a": 7.95, "b": 7.95, "gamma": 109.2}}}, "values": {"mean_surface_energy_J_per_m2": 0.33, "ionisation_energy_eV": [5.53, 5.32], "electron_affinity_eV": [4.81, 4.61], "ionisation_energy_hse06_eV": [5.74, 5.54], "electron_affinity_hse06_eV": [4.63, 4.43], "mean_tensile_surface_stress_averaged_over_directions_N_per_m": 0.3, "outer_atoms_move_out_from_slab_middle_A": [{"Te": 0.21, "Hg": -0.63}, {"Mg": -0.57, "Cd": -0.58, "Te": 0.27}]}, "ground_state": {"method": "r²SCAN+rVV10", "program": "dft", "energy_above_hull_meV_per_atom": 11, "magnetic_order": "none"}, "notes_on_the_results": {"notes": ["The values leave out spin–orbit coupling, which takes the crystal's gap from 0.72 to 0.48 eV, and can move both band edges. If it inverts the bands, the real face may have states that cross the gap."]}, "run_times": {"this_property": ["The learned potential PET-OMat, first guess at the structure, which DFT may not use (8 atoms): 7 s on 4 vCPUs (Intel Xeon).", "The learned potential PET-OMat, screening and relaxations of candidate slabs, 3 runs (at most 128 atoms): from 35 s (1 face) to 4.3 min (13 faces) on 16 vCPUs (AMD EPYC), summing to 5.5 min.", "r²SCAN+rVV10 relaxation in a fixed cell (16 atoms, 16 k-points, cell with vacuum, 6 steps): 44 s on 4 vCPUs (AMD EPYC 9R45).", "r²SCAN+rVV10 relaxation in a fixed cell, 3 runs (cell with vacuum): from 66 s (24 atoms, 16 k-points, 5 steps) to 3.0 min (64 atoms, 8 k-points, 6 steps) on 16 vCPUs (AMD EPYC), summing to 5.5 min.", "r²SCAN+rVV10 relaxation in a fixed cell, 2 runs (cell with vacuum): 5 s (24 atoms, 9 k-points, 4 steps) and 6 s (40 atoms, 8 k-points, 7 steps) on one H100 GPU.", "r²SCAN+rVV10 single point, 7 runs: from 18 s (8 atoms, 128 k-points) to 2.4 min (40 atoms, 10 k-points, cell with vacuum) on 4 vCPUs, summing to 6.0 min.", "r²SCAN+rVV10 single point, 5 runs (cell with vacuum): from 16 s (24 atoms, 25 k-points) to 2.4 min (64 atoms, 10 k-points) on 16 vCPUs (AMD EPYC), summing to 4.3 min.", "r²SCAN+rVV10 single point (40 atoms, 16 k-points, cell with vacuum): 5 s on one H100 GPU.", "r²SCAN+rVV10 single point with band energies, 3 runs (cell with vacuum): from 30 s (24 atoms, 25 k-points, bands at 16 k-points) to 3.1 min (64 atoms, 10 k-points, bands at 10 k-points) on 16 vCPUs (AMD EPYC), summing to 5.1 min.", "r²SCAN+rVV10 single point with band energies (8 atoms, 75 k-points, bands at 1 k-point): 7 s on 4 vCPUs (Intel Xeon 6975P-C).", "HSE06 single point (8 atoms, 75 k-points): 29 s on 16 vCPUs (Intel Xeon).", "HSE06 single point, 2 runs (9 k-points, cell with vacuum): 5.9 min (16 atoms) and 15 min (24 atoms) on 16 vCPUs (AMD EPYC).", "HSE06 single point (40 atoms, 3 k-points, cell with vacuum): 17 min on 32 vCPUs (AMD EPYC).", "Together these used 21 vCPU-hours and 16 s of an H100.", "These runs were for 3 cuts of its faces together."]}}